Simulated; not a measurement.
{"formula": "La4AgIn", "space_group": "P4/mmm", "property": "relaxed structure and formation energy", "method": {"name": "r²SCAN", "program": "dft", "known_error": "On alloys and other crystals with few anions or none in our tests, it missed measured formation enthalpies by 0.05 eV per atom and volumes by 1.5% on average. Its competing phases and elements may have used any of our builds. Put on one zero, their energies agreed within 0.13 meV per atom in nine of ten, but about one magnetic run in fifty ended in another state."}, "notes": ["The hull is built from a list of measured and predicted phases of these elements, in the same method. Most of those were relaxed by a learned potential and then loosely by DFT, which in a few left the potential's cell as it was.", "In our tests the cohesive energies of 22 transition metals missed by 0.4 eV per atom on average, and a compound carries its elements' errors in proportion.", "The states at the Fermi level are averaged over about 0.1 eV.", "A label such as La1 counts that element's sites, in the structure's order.", "The formation energy is relative to double hcp La, fcc Ag and tetragonal In.", "Our list of phases has no other structure of this formula, so none was compared.", "r²SCAN can give a metal moments that are too large, or that the real one lacks, and can choose the wrong order."], "caution": "Some of these results are doubtful; see the notes after them.", "values": {"formation_energy_eV_per_atom": -0.302, "energy_above_hull_meV_per_atom": 49, "cohesive_energy_eV_per_atom": 3.8, "band_gap_eV": 0.0, "states_at_fermi_level_per_eV_per_atom": 0.78, "unenhanced_sommerfeld_coefficient_mJ_per_K2_per_mol_of_atoms": 1.84, "density_g_per_cm3": 6.58, "volume_Å3_per_atom": 32.76, "magnetic_order": "antiferromagnetic", "kind_of_order_is_decided_in_this_method": false, "net_moment_μB_per_formula_unit": 0.0, "dimensions_of_bonding": 3, "is_polar": false, "nearest_neighbours_Å": {"La–Ag": 3.32, "La–In": 3.39}, "neighbours": {"La1": "4 In at 3.39 Å and 9 La (4 at 3.81, 1 at 3.91 and 4 at 3.92 Å)", "La2": "4 Ag at 3.32 Å and 9 La (1 at 3.66, 4 at 3.81 and 4 at 3.92 Å)", "Ag": "8 La at 3.32 Å [cube]", "In": "8 La at 3.39 Å [cube]"}, "shortest_distances_of_other_pairs_Å": {"Ag–Ag": 3.92, "In–In": 3.92}, "lowest_mixture_of_other_formulas": [{"formula": "La3In", "space_group": "P6_3/mmc", "share_of_atoms": 0.667, "formation_energy_eV_per_atom": -0.392, "structure_is_by_analogy": true}, {"formula": "LaAg", "space_group": "Pnma", "share_of_atoms": 0.333, "formation_energy_eV_per_atom": -0.268, "structure_is_by_analogy": true}], "energy_above_that_mixture_meV_per_atom": 49}, "structure": {"cell": {"a": 3.918, "c": 12.801}, "sites": [["La", "2g", 0, 0, 0.3472], ["La", "2h", 0.5, 0.5, 0.1428], ["Ag", "1a", 0, 0, 0], ["In", "1d", 0.5, 0.5, 0.5]], "relaxed_in": "r²SCAN", "before_relaxation": {"source": "a calculated one from the Alexandria database", "space_group": "P4/mmm", "cell": {"a": 3.917, "c": 12.586}, "sites": [["La", "2g", 0, 0, 0.3454], ["La", "2h", 0.5, 0.5, 0.1448], ["Ag", "1a", 0, 0, 0], ["In", "1d", 0.5, 0.5, 0.5]]}}, "notes_on_the_results": {"notes": ["DFT reaches this structure both by itself and after a learned potential has taken the relaxation's first steps. No distortion of lower symmetry was looked for, except any that an order of spins or orbitals brings, so the crystal may be unstable against one.", "The La₃In in the mixture lies 6 meV per atom below a measured form, which is in space group Pm-3m (COD 1538828).", "The magnetic order is undecided, since the lowest states are too close to rank with confidence."]}, "run_times": {"relaxation_and_ground_state": ["The learned potential PET-MAD, first guess at the structure, which DFT may not use (6 atoms): 11 s on 4 vCPUs (AMD EPYC).", "r²SCAN single point, 17 runs: from 9 s (6 atoms, 50 k-points, spin-polarised) to 1.8 min (12 atoms, 100 k-points, spin-polarised, light settings) on 4 vCPUs (Intel Xeon), summing to 9.0 min.", "r²SCAN single point, 5 runs (12 atoms, spin-polarised): from 24 s to 35 s (both of those: 128 k-points, light settings) on 16 vCPUs (Intel Xeon), summing to 2.5 min.", "r²SCAN relaxation, 5 runs (spin-polarised): from 8 s (6 atoms, 196 k-points, 4 steps) to 1.7 min (12 atoms, 256 k-points, 4 steps) on 16 vCPUs, summing to 4.0 min.", "r²SCAN relaxation (6 atoms, 100 k-points, spin-polarised, 4 steps): 21 s on 4 vCPUs (Intel Xeon).", "r²SCAN single point, 2 runs (12 atoms, 100 k-points, spin-polarised, light settings): 24 to 26 s each on 16 vCPUs (Intel Xeon).", "r²SCAN single point (12 atoms, 100 k-points, spin-polarised, light settings): 1.9 min on 4 vCPUs (Intel Xeon).", "r²SCAN single point with band energies (12 atoms, 256 k-points, bands at 77 k-points, spin-polarised): 24 s on 16 vCPUs (AMD EPYC).", "Together these used 2.8 vCPU-hours."]}}